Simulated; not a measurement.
{"formula": "NaAl(AsO4)F", "space_group": "C2/c", "property": "Bader charges", "method": {"name": "r²SCAN, with Bader's analysis of the density", "program": "our DFT code", "known_error": "In our tests on over 100 crystals, our DFT code's and VASP's mean charges of an element differed by 0.01 e in the median, and by about 0.3 e at most, in perchlorates, where our DFT code's match a calculation with all the electrons."}, "notes": ["A Bader charge is not an oxidation state: in a salt it's usually smaller, and in an alloy it also counts how the atoms share the space.", "Our own script averages the atoms' charges, and gives any maximum of the density on a bond between two like atoms of a non-metal or metalloid to those atoms.", "The remaining notes are on the crystal's structure and ground state.", "The gap in r²SCAN is typically 20 to 30% too narrow, by our tests."], "values": {"mean_charges_e": {"Na": 0.9, "Al": 2.63, "As": 2.88, "O": -1.37, "F": -0.91}, "mean_basin_volumes_Å3": {"Na": 7.9, "Al": 3.1, "As": 7.3, "O": 14.5, "F": 11.9}}, "structure": {"cell": {"a": 6.575, "b": 8.5, "c": 7.009, "beta": 115.5}, "sites": [["Na", "4e", 0, 0.3288, 0.25], ["Al", "4a", 0, 0, 0], ["As", "4e", 0, 0.6857, 0.25], ["O", "8f", 0.1025, 0.2028, 0.6115], ["O", "8f", 0.1994, 0.4361, 0.9157], ["F", "4e", 0, 0.066, 0.25]], "relaxed_in": "r²SCAN", "starting_structure": "a measured one from the Crystallography Open Database"}, "ground_state": {"method": "r²SCAN", "program": "our DFT code", "energy_above_hull_meV_per_atom": 0, "magnetic_order": "none"}, "run_times": {"this_property": ["Our DFT code, r²SCAN single point with Bader charges (16 atoms, 245 k-points): 11 s on 16 vCPUs (AMD EPYC)."]}}